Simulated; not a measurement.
{"formula": "BiPdSbO6", "space_group": "P-31c", "property": "Seebeck coefficient against doping and temperature", "of": {"carriers": "electrons"}, "method": {"name": "Boltzmann equation at a constant relaxation time, on HSE06's bands with spin–orbit coupling, as our own script fitted them to its levels and r²SCAN's", "program": "The DFT code and BoltzTraP2 26.3.1", "known_error": "In our only tests with gaps over 1 eV in r²SCAN, on three oxides and TiCoSb, whose gaps reach 2.2 eV, it fell short of all 14 measured coefficients, typically by a third. Our checks add no k-points between the lines that a note describes, so a value can occasionally be off by several times what they show, above all where many bands cross near an edge, as in a supercell."}, "notes": ["Each mass is that of one parabolic band with as many electrons and the same conductivity or Seebeck coefficient.", "The values without an axis are for grains of all orientations side by side.", "While one sign of carrier conducts, the coefficient depends on how the relaxation time changes with energy, and not on its length. The second set of values has scattering in proportion to the density of states, which in doped crystals missed measurements by more, nearly always falling short, and sometimes had the wrong sign.", "The highest power factor is sought among the dopings of 10¹⁷ to 10²¹ per cm³ that give the coefficient the carriers' own sign, and leave the Fermi level within 0.5 eV of the gap.", "Doping only moves the Fermi level in the static crystal's bands, which is crude at 10²¹ per cm³. Phonon drag and polarons are left out, and whether the crystal can be so doped or so heated isn't calculated.", "The remaining notes are on the crystal's structure and ground state.", "In our tests on compounds of Rh, Ir, Pd, Pt or Au with oxygen or a halogen, the gap in r²SCAN was typically 30 to 50% narrower than HSE06's, which may itself be too wide."], "structure": {"cell": {"a": 5.239, "c": 9.979}, "sites": [["Bi", "2b", 0, 0, 0], ["Pd", "2c", "1/3", "2/3", 0.25], ["Sb", "2d", "2/3", "1/3", 0.25], ["O", "12i", 0.0008, 0.3648, 0.6404]], "relaxed_in": "r²SCAN", "starting_structure": "a calculated one from the Alexandria database"}, "values": {"net_doping_per_cm3": [1e+18, 1e+19, 1e+20, 1e+21], "seebeck_coefficient_microvolt_per_K": {"300 K": [-699, -501, -302, -104], "600 K": [-745, -547, -348, -146], "900 K": [-768, -570, -371, -168]}, "seebeck_coefficient_with_scattering_by_density_of_states_microvolt_per_K": {"300 K": [-699, -501, -303, -109], "600 K": [-753, -554, -356, -156], "900 K": [-776, -578, -379, -177]}, "seebeck_coefficient_by_axis_microvolt_per_K": {"a": {"300 K": [-698, -500, -301, -103], "600 K": [-748, -549, -350, -150], "900 K": [-773, -574, -376, -174]}, "c": {"300 K": [-700, -502, -303, -104], "600 K": [-743, -545, -346, -142], "900 K": [-763, -564, -366, -162]}}, "conductivity_over_relaxation_time_1e18_per_ohm_m_s": {"300 K": [0.022, 0.22, 2.1, 20], "600 K": [0.019, 0.19, 1.9, 17], "900 K": [0.017, 0.17, 1.7, 15]}, "conductivity_over_relaxation_time_by_axis_1e18_per_ohm_m_s": {"a": {"300 K": [0.016, 0.16, 1.6, 15], "600 K": [0.014, 0.14, 1.4, 13], "900 K": [0.013, 0.13, 1.3, 12]}, "c": {"300 K": [0.032, 0.32, 3.2, 30], "600 K": [0.028, 0.28, 2.8, 26], "900 K": [0.024, 0.24, 2.4, 22]}}, "fermi_level_above_the_conduction_band_bottom_eV": {"300 K": [-0.16, -0.1, -0.03, 0.05], "600 K": [-0.35, -0.23, -0.11, 0.03], "900 K": [-0.56, -0.38, -0.2, 0.0]}, "conductivity_mass_in_electron_masses": {"300 K": [1.3, 1.3, 1.3, 1.4], "600 K": [1.5, 1.5, 1.5, 1.6], "900 K": [1.7, 1.7, 1.7, 1.8]}, "seebeck_mass_in_electron_masses": {"300 K": [4.9, 4.9, 4.8, 3.8], "600 K": [3.5, 3.5, 3.5, 2.9], "900 K": [2.8, 2.8, 2.8, 2.4]}, "highest_power_factor_over_relaxation_time_1e10_W_per_m_K2_s": {"300 K": 28, "600 K": 40, "900 K": 45}, "doping_at_that_power_factor_per_cm3": {"300 K": 4e+20, "600 K": 6e+20, "900 K": 8e+20}, "seebeck_coefficient_at_that_power_factor_microvolt_per_K": {"300 K": -179, "600 K": -187, "900 K": -192}, "gap_of_these_bands_eV": 2.1}, "ground_state": {"method": "r²SCAN", "program": "dft", "energy_above_hull_meV_per_atom": 0, "magnetic_order": "none"}, "notes_on_the_results": {"notes": ["The bands are r²SCAN's, corrected by a fit to HSE06's own levels at 50 k-points. Near the edges the fit misses a point that is left out of it by about 13 meV, on average.", "The bands have a gap of 2.10 eV, against a gap of 1.42 eV in r²SCAN with spin–orbit coupling.", "Within 0.3 eV of their bottom, the conduction bands have minima at M (one valley). Valleys with a barrier of under 15 meV between them count as one. Where two bands cross, the interpolation can make the crossing look like a valley.", "The sums count the calculated bands' states within 1.2 eV of the band edges, with BoltzTraP2's limit on the Fermi function's argument (fd._FD_XMAX) set to 60. For the second set, our script finds the mean squared velocity at each energy in bins of 0.005 meV, on up to eight randomly shifted k-meshes.", "BoltzTraP2 interpolated the bands from 321 k-points that symmetry leaves distinct, and misses further points near the edges by about 1 meV. The crystal's lattice planes lie up to 10.0 Å apart, so each k-point near a band edge was put on a line of 16 across the zone, at right angles to those planes. As a check, the sums were repeated with lines of half as many, and with a Fourier series that is smoother from one line to the next, each time with other random shifts. That changes the given tables of Seebeck coefficients and conductivities by 1% or less, with a coefficient's size taken as at least 86 μV/K and at most 500."]}, "run_times": {"this_property": ["r²SCAN+SOC single point with band energies, 7 runs (18 atoms, 48 k-points): from 6 s (bands at 8 k-points) to 73 s (bands at 65 k-points) on 16 vCPUs, summing to 2.9 min.", "Gaussian-process model of a hybrid's correction to the bands, 4 runs: 1 to 2 s each on 4 vCPUs (Intel Xeon), summing to 6 s.", "HSE06+SOC single point with band energies, 7 runs (18 atoms, 32 k-points, bands at 6 k-points, light settings): 2.7 to 4.4 min each on 32 vCPUs (Intel Xeon), summing to 25 min.", "r²SCAN+SOC single point with band energies, 3 runs (18 atoms, 48 k-points, bands at 63 k-points): 56 to 58 s each on 16 vCPUs (Intel Xeon), summing to 2.9 min.", "BoltzTraP2, band interpolation and Boltzmann transport, 3 runs (18 atoms, 8 bands): from 17 s to 19 s (both of those: 321 irreducible k-points) on 4 vCPUs (AMD EPYC), summing to 54 s.", "BoltzTraP2, band interpolation and search for valleys (18 atoms, 8 bands, 138 irreducible k-points): 3 s on 4 vCPUs (AMD EPYC).", "Together these used 15 vCPU-hours."]}}